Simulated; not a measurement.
{"formula": "Hf2ON2", "space_group": "C2/m", "property": "effective masses", "method": {"name": "r²SCAN without spin–orbit coupling or phonons, as the bare bands' conductivity masses, averaged over each edge's carriers at 300 K", "program": "The DFT code and BoltzTraP2 26.3.1", "known_error": "In our tests against HSE06 with spin–orbit coupling, r²SCAN's mean masses were 8% off for the electrons of 12 semiconductors and 13% off for the holes of nine, which were mostly too light."}, "notes": ["A carrier's mass is the harmonic mean over directions.", "The distance to the next band is the least at one k-point, among the states within 0.1 eV of the edge.", "Coordinates of k are in the reciprocal axes of the conventional cell.", "The remaining notes are on the crystal's structure and ground state.", "The gap in r²SCAN is typically 20 to 30% too narrow, by our tests."], "values": {"electron_mass_mₑ": 0.57, "electron_masses_by_direction_mₑ": {"along b": 0.33, "at 8° from [10−1]": 0.63, "at 19° from [101]": 1.7}, "electron_density_of_states_mass_mₑ": 1.1, "effective_density_of_conduction_states_at_300_K_per_cm3": 2.7e+19, "conduction_bottom_at": "near k = (1, 0.17, 0)", "distance_to_the_next_conduction_band_eV": 0.8, "hole_mass_mₑ": 1.1, "hole_masses_by_direction_mₑ": {"along b": 0.66, "at 20° from a": 1.2, "at 20° from the normal to the ab plane": 3.8}, "hole_density_of_states_mass_mₑ": 2.6, "effective_density_of_valence_states_at_300_K_per_cm3": 1.1e+20, "valence_top_at": "zone-boundary point k = (0, 0, 0.5)", "distance_to_the_next_valence_band_eV": 0.0}, "structure": {"cell": {"a": 10.433, "b": 4.249, "c": 6.736, "beta": 115.42}, "sites": [["Hf", "4i", 0.0228, 0, 0.28], ["Hf", "4i", 0.3267, 0, 0.9079], ["O", "4i", 0.1384, 0, 0.6175], ["N", "4i", 0.1588, 0, 0.0505], ["N", "4i", 0.4712, 0, 0.7721]], "relaxed_in": "r²SCAN", "starting_structure": "a calculated one from the Alexandria database"}, "ground_state": {"method": "r²SCAN", "program": "dft", "energy_above_hull_meV_per_atom": 78, "magnetic_order": "none"}, "notes_on_the_results": {"notes": ["The remaining notes are on the crystal's structure and ground state.", "The crystal lies 78 meV per atom above another structure of this formula, one from the Materials Project in space group P1."]}, "run_times": {"this_property": ["r²SCAN single point with band energies (10 atoms, 72 k-points, bands at 119 k-points): 20 s on 4 vCPUs (AMD EPYC).", "r²SCAN single point with band energies, 4 runs (10 atoms, 72 k-points): from 8 s (bands at 320 k-points) to 14 s (bands at 285 k-points) on 16 vCPUs (AMD EPYC), summing to 45 s.", "BoltzTraP2, band interpolation and Boltzmann transport (10 atoms, 4 bands, 615 irreducible k-points): 8 s on 4 vCPUs (AMD EPYC).", "Together these used 14 vCPU-minutes."]}}